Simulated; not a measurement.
{"formula": "K2PbPuCl8", "space_group": "Pmmm", "property": "effective masses", "method": {"name": "r²SCAN+rVV10 without spin–orbit coupling or phonons, as the bare bands' conductivity masses, averaged over each edge's carriers at 300 K", "program": "The DFT code and BoltzTraP2 26.3.1", "known_error": "We have no test on magnets or on bands as narrow as its electrons', whose masses depend strongly on the functional, and whose real carriers often hop as small polarons."}, "notes": ["A carrier's mass is the harmonic mean over directions.", "The distance to the next band is the least at one k-point, among the states within 0.1 eV of the edge.", "A density-of-states mass is that of one band with both spins which would hold as many carriers.", "The moments are held in their order, which a real crystal may have lost at 300 K. Another order, even of nearly the same energy, can halve or double a heavy mass.", "Values are capped at 50 mₑ. A heavier mass is only rough, and the interpolation's noise can make it far too light.", "In reality an actinide's 5f bands are much changed by spin–orbit coupling and by correlation, which are left out, so the figures for any edge that is made of them are only a rough guide.", "Coordinates of k are in the reciprocal axes of the conventional cell.", "The remaining notes are on the crystal's structure and ground state.", "A partly filled 5f shell has several states in r²SCAN, and a calculation can end in one that is up to 0.1 eV per atom above the lowest, with another gap and another ranking of the magnetic orders.", "r²SCAN puts the filled 5f levels of plutonium too high and the empty ones too low, so the real gap may be much wider than r²SCAN's, as it was by 1.5 to 2 eV in our tests of three dioxides.", "r²SCAN+rVV10 can choose the wrong magnetic order, or give one to a crystal that really has none."], "caution": "Some of these results are doubtful; see the notes after them.", "values": {"electron_mass_mₑ": 9.3, "electron_masses_by_direction_mₑ": {"along a": 3.3, "along c": "over 50", "along b": "over 50"}, "electron_density_of_states_mass_mₑ": 6.0, "effective_density_of_conduction_states_at_300_K_per_cm3": 3.7e+20, "conduction_bottom_at": "zone-boundary point k = (0.5, 0, 0)", "distance_to_the_next_conduction_band_of_its_spin_eV": 0.06, "distance_to_the_conduction_bottom_of_the_other_spin_eV": 1.14, "hole_mass_mₑ": 2.8, "hole_masses_by_direction_mₑ": {"along a": 1.9, "along b": 2.5, "along c": 7.3}, "hole_density_of_states_mass_mₑ": 2.5, "effective_density_of_valence_states_at_300_K_per_cm3": 9.9e+19, "valence_top_at": "zone-boundary point k = (0.5, 0.5, 0.5)", "distance_to_the_next_valence_band_of_its_spin_eV": 0.0, "distance_to_the_valence_top_of_the_other_spin_eV": 0.02}, "structure": {"cell": {"a": 4.78, "b": 7.32, "c": 9.609}, "sites": [["K", "2q", 0, 0, 0.2478], ["Pb", "1f", 0.5, 0.5, 0], ["Pu", "1h", 0.5, 0.5, 0.5], ["Cl", "2m", 0, 0.2633, 0], ["Cl", "2n", 0, 0.291, 0.5], ["Cl", "4v", 0.5, 0.2741, 0.2786]], "relaxed_in": "r²SCAN+rVV10", "starting_structure": "a calculated one from the Alexandria database"}, "ground_state": {"method": "r²SCAN+rVV10", "program": "dft", "energy_above_hull_meV_per_atom": 56, "magnetic_order": "ferromagnetic", "kind_of_order_is_decided_in_this_method": false}, "notes_on_the_results": {"notes": ["Electrons, whose edge lies at the zone-boundary point k = (0.5, 0, 0): 3.26 mₑ along a, 97 along c and 230 along b, with a harmonic mean of 9.34. Their density-of-states mass, that of one band with both spins which would hold as many carriers as all their valleys do, is 5.97 mₑ. At the edge's own wavevector, the next band of its spin lies 0.12 eV higher. Among the states within 0.1 eV of the edge, that vertical distance falls to about 0.06 eV. The other spin's edge lies about 1.14 eV higher.", "The gap of these bands, 0.52 eV, is well under HSE06's, 1.33, so their edges may be other states than the real ones, or have other shapes.", "The remaining notes are on the crystal's structure and ground state.", "The crystal's relaxation moved far from the starting structure.", "The crystal's relaxation began in space group P2/m with 12 atoms in the primitive cell, and ended within 0.03 Å of the higher symmetry of space group Pmmm.", "The ground state's moments on plutonium are the spins alone, without the orbital moments that spin–orbit coupling brings. The real moments on plutonium, and their order, may be quite different, or they may vanish.", "The magnetic order is undecided, since the lowest states are too close to rank with confidence."]}, "run_times": {"this_property": ["r²SCAN+rVV10 single point with band energies, 5 runs (12 atoms, 128 k-points, spin-polarised): from 1.8 min (bands at 258 k-points) to 3.4 min (bands at 320 k-points) on 16 vCPUs (Intel Xeon), summing to 12 min.", "BoltzTraP2, band interpolation and Boltzmann transport (12 atoms, 11 bands, 505 irreducible k-points): 8 s on 4 vCPUs (AMD EPYC).", "Together these used 3.2 vCPU-hours."]}}